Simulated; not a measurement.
{"formula": "PbTe", "space_group": "Fm-3m", "property": "the gap and the moments in a hybrid functional", "method": {"name": "a hybrid functional, starting from the crystal as relaxed in r²SCAN+rVV10", "program": "dft", "settings": {"hybrid": "r2SCAN0"}, "run_in": "r²SCAN0", "as_run": ["The DFT code calculated the crystal as relaxed in r²SCAN+rVV10, with no atom moved, in r²SCAN0, which has 25% exact exchange at every range, with the rest of exchange and correlation from r²SCAN."], "in_general": "Bands and any moments are made self-consistent in the hybrid from the ground state's magnetic order, with atoms held and without spin–orbit coupling. The less a crystal screens, the more exact exchange it needs. In our tests against 125 nonmagnetic solids' measured gaps, HSE06 was mostly nearer where PBE0 gave under 5 eV, which averaged 0.5 too wide. PBE0 was nearer above. Beyond 6.5 eV both fell short. The DFT code gives the levels and the moments, and our own scripts find the band edges among them.", "caveats": ["Spin–orbit coupling, which is left out, may narrow this gap. In our tests on 186 insulators with lead, pooled over methods from PBE and r²SCAN to hybrids and G₀W₀, it took 0.3 eV off the gap in the median, and up to 1.4."]}, "notes": ["The DFT code calculated the crystal as relaxed in r²SCAN+rVV10, with no atom moved, in r²SCAN0, which has 25% exact exchange at every range, with the rest of exchange and correlation from r²SCAN."], "structure": {"cell": {"a": 6.492}, "sites": [["Pb", "4a", 0, 0, 0], ["Te", "4b", 0.5, 0.5, 0.5]], "relaxed_in": "r²SCAN+rVV10", "starting_structure": "a measured one from the Crystallography Open Database"}, "values": {"band_gap_by_r²SCAN0_in_eV": 1.9}, "notes_on_the_results": {"notes": ["Band gap (r²SCAN0): 1.90 eV, direct, at L. Spin–orbit coupling, which is left out, may narrow this gap. In our tests on 186 insulators with lead, pooled over methods from PBE and r²SCAN to hybrids and G₀W₀, it took 0.3 eV off the gap in the median, and up to 1.4. r²SCAN+rVV10's own gap is 1.02 eV, and direct."]}, "run_times": {"this_calculation": ["r²SCAN0 single point with band energies (2 atoms, 6×6×6 k-mesh, bands at 1 k-point): 6 s on 16 vCPUs (Intel Xeon)."]}}